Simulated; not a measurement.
{"formula": "MnTe2O5", "space_group": "Pbcn", "property": "infrared spectrum", "method": {"name": "r²SCAN+U (U = 1.7 eV on Mn), from the harmonic vibrations at Γ and the Born charges, with those charges from Berry phases, and with the electronic permittivity in HSE06", "program": "dft", "known_error": "In our tests of r²SCAN on 200 measured infrared and Raman lines of 41 crystals, half of the frequencies were within 1.6% and nine in ten within 7%, soft ones worst, but no intensity was compared with a measurement; none of those tests was on a magnet."}, "notes": ["By symmetry, the optical modes are 11Ag + 13B1g + 11B2g + 13B3g, seen in Raman spectra alone; 12B1u + 10B2u + 12B3u, seen in infrared spectra alone; and 11Au, seen in neither.", "Only a few kinds of bond are examined in naming a mode's motion, so it may also stretch others.", "The lines are at their harmonic, transverse frequencies. Stability away from Γ wasn't calculated. Intensities are areas, averaged over directions and for a mole of the formula as it's written. A relative one has the largest as 100, and is null where symmetry forbids the line. Brackets give the direction of the field that is absorbed. Only the main shares of the kinetic energy are given.", "The values leave out spin–orbit coupling.", "The remaining notes are on the crystal's structure and ground state.", "A real form can lie above another if it is made at high pressure or temperature. DFT can also misrank two forms, as r²SCAN puts rutile above anatase, and hcp Co above bcc.", "In our tests on oxides of divalent Mn or Ni, the gap in r²SCAN with a U was mostly too narrow, by up to 1.8 eV.", "r²SCAN+U can choose the wrong magnetic order, or give one to a crystal that really has none."], "caution": "Some of these results are doubtful; see the notes after them.", "values": {"infrared_active_lines": 34, "strongest_line_cm-1": 670, "its_intensity_km_per_mol": 1109, "total_intensity_km_per_mol": 6216, "highest_polar_longitudinal_frequency_cm-1": 782, "lines": [{"frequency_cm-1": 30, "symmetry": "B1g", "relative_intensity": null, "raman_active": true, "kinetic_energy": "Te 75%, O 20%", "motion": "shifts Te₂O₅ groups"}, {"frequency_cm-1": 45, "symmetry": "B1u (∥ c)", "relative_intensity": 0, "raman_active": false, "kinetic_energy": "O 53%, Te 38%", "motion": "shifts Te₂O₅ groups"}, {"frequency_cm-1": 54, "symmetry": "B3u (∥ a)", "relative_intensity": 5, "raman_active": false, "kinetic_energy": "Te 85%", "motion": "shifts Te₂O₅ groups"}, {"frequency_cm-1": 60, "symmetry": "B3g", "relative_intensity": null, "raman_active": true, "kinetic_energy": "Te 82%", "motion": "shifts Te₂O₅ groups"}, {"frequency_cm-1": 65, "symmetry": "B3g", "relative_intensity": null, "raman_active": true, "kinetic_energy": "Te 73%, O 25%", "motion": "shifts Te₂O₅ groups"}, {"frequency_cm-1": 69, "symmetry": "B3u (∥ a)", "relative_intensity": 6, "raman_active": false, "kinetic_energy": "Te 59%, Mn 22%, O 19%"}, {"frequency_cm-1": 78, "symmetry": "Ag", "relative_intensity": null, "raman_active": true, "kinetic_energy": "O 51%, Te 40%"}, {"frequency_cm-1": 81, "symmetry": "B1u (∥ c)", "relative_intensity": 0, "raman_active": false, "kinetic_energy": "O 48%, Mn 34%, Te 18%", "motion": "bends Te₂O₅ groups"}, {"frequency_cm-1": 97, "symmetry": "B2g", "relative_intensity": null, "raman_active": true, "kinetic_energy": "Te 75%, O 20%", "motion": "shifts Te₂O₅ groups"}, {"frequency_cm-1": 99, "symmetry": "B1g", "relative_intensity": null, "raman_active": true, "kinetic_energy": "Te 47%, O 44%", "motion": "shifts Te₂O₅ groups"}, {"frequency_cm-1": 101, "symmetry": "Au", "relative_intensity": null, "raman_active": false, "kinetic_energy": "Te 73%, O 26%", "motion": "shifts Te₂O₅ groups"}, {"frequency_cm-1": 106, "symmetry": "B3g", "relative_intensity": null, "raman_active": true, "kinetic_energy": "Te 65%, O 25%", "motion": "turns Te₂O₅ groups"}, {"frequency_cm-1": 107, "symmetry": "Au", "relative_intensity": null, "raman_active": false, "kinetic_energy": "Te 66%, O 27%", "motion": "turns Te₂O₅ groups"}, {"frequency_cm-1": 111, "symmetry": "B1g", "relative_intensity": null, "raman_active": true, "kinetic_energy": "Te 52%, O 46%", "motion": "bends Te₂O₅ groups"}, {"frequency_cm-1": 112, "symmetry": "B1u (∥ c)", "relative_intensity": 0, "raman_active": false, "kinetic_energy": "Te 71%, O 19%", "motion": "turns Te₂O₅ groups"}, {"frequency_cm-1": 114, "symmetry": "B2g", "relative_intensity": null, "raman_active": true, "kinetic_energy": "Te 56%, O 32%"}, {"frequency_cm-1": 114, "symmetry": "B2u (∥ b)", "relative_intensity": 0, "raman_active": false, "kinetic_energy": "Te 66%, Mn 18%, O 16%"}, {"frequency_cm-1": 116, "symmetry": "Ag", "relative_intensity": null, "raman_active": true, "kinetic_energy": "Te 70%, O 27%", "motion": "turns Te₂O₅ groups"}, {"frequency_cm-1": 122, "symmetry": "B1g", "relative_intensity": null, "raman_active": true, "kinetic_energy": "O 45%, Te 39%, Mn 16%"}, {"frequency_cm-1": 127, "symmetry": "B3u (∥ a)", "relative_intensity": 0, "raman_active": false, "kinetic_energy": "Mn 50%, O 31%, Te 19%"}, {"frequency_cm-1": 130, "symmetry": "B3g", "relative_intensity": null, "raman_active": true, "kinetic_energy": "O 97%", "motion": "turns Te₂O₅ groups"}, {"frequency_cm-1": 136, "symmetry": "B1u (∥ c)", "relative_intensity": 15, "raman_active": false, "kinetic_energy": "O 62%, Te 33%", "motion": "turns Te₂O₅ groups"}, {"frequency_cm-1": 139, "symmetry": "Ag", "relative_intensity": null, "raman_active": true, "kinetic_energy": "Te 56%, O 26%, Mn 18%"}, {"frequency_cm-1": 145, "symmetry": "Au", "relative_intensity": null, "raman_active": false, "kinetic_energy": "Te 63%, O 25%", "motion": "bends Te₂O₅ groups"}, {"frequency_cm-1": 150, "symmetry": "B3g", "relative_intensity": null, "raman_active": true, "kinetic_energy": "O 49%, Te 28%, Mn 23%"}, {"frequency_cm-1": 151, "symmetry": "B2u (∥ b)", "relative_intensity": 0, "raman_active": false, "kinetic_energy": "Te 58%, O 34%"}, {"frequency_cm-1": 154, "symmetry": "B2g", "relative_intensity": null, "raman_active": true, "kinetic_energy": "Te 73%, O 22%", "motion": "bends Te₂O₅ groups"}, {"frequency_cm-1": 161, "symmetry": "B3u (∥ a)", "relative_intensity": 0, "raman_active": false, "kinetic_energy": "O 84%"}, {"frequency_cm-1": 167, "symmetry": "B1g", "relative_intensity": null, "raman_active": true, "kinetic_energy": "Mn 48%, O 28%, Te 24%"}, {"frequency_cm-1": 167, "symmetry": "B2u (∥ b)", "relative_intensity": 0, "raman_active": false, "kinetic_energy": "O 72%, Te 24%", "motion": "bends Te₂O₅ groups"}, {"frequency_cm-1": 173, "symmetry": "B3u (∥ a)", "relative_intensity": 4, "raman_active": false, "kinetic_energy": "O 93%", "motion": "bends Te₂O₅ groups"}, {"frequency_cm-1": 175, "symmetry": "B1g", "relative_intensity": null, "raman_active": true, "kinetic_energy": "O 66%, Mn 25%"}, {"frequency_cm-1": 178, "symmetry": "Au", "relative_intensity": null, "raman_active": false, "kinetic_energy": "Mn 54%, O 39%"}, {"frequency_cm-1": 181, "symmetry": "B3g", "relative_intensity": null, "raman_active": true, "kinetic_energy": "Mn 51%, O 42%"}, {"frequency_cm-1": 186, "symmetry": "B2g", "relative_intensity": null, "raman_active": true, "kinetic_energy": "Mn 62%, O 27%"}, {"frequency_cm-1": 186, "symmetry": "B1u (∥ c)", "relative_intensity": 4, "raman_active": false, "kinetic_energy": "Mn 45%, O 44%"}, {"frequency_cm-1": 192, "symmetry": "Ag", "relative_intensity": null, "raman_active": true, "kinetic_energy": "Mn 55%, Te 28%, O 17%"}, {"frequency_cm-1": 193, "symmetry": "B2g", "relative_intensity": null, "raman_active": true, "kinetic_energy": "O 86%", "motion": "bends Te₂O₅ groups"}, {"frequency_cm-1": 204, "symmetry": "Ag", "relative_intensity": null, "raman_active": true, "kinetic_energy": "O 45%, Te 40%, Mn 15%", "motion": "bends Te₂O₅ groups"}, {"frequency_cm-1": 222, "symmetry": "B2u (∥ b)", "relative_intensity": 22, "raman_active": false, "kinetic_energy": "Mn 56%, O 30%", "motion": "stretches Mn–O"}, {"frequency_cm-1": 223, "symmetry": "Au", "relative_intensity": null, "raman_active": false, "kinetic_energy": "O 69%, Te 23%", "motion": "bends Te₂O₅ groups"}, {"frequency_cm-1": 225, "symmetry": "B3g", "relative_intensity": null, "raman_active": true, "kinetic_energy": "Mn 53%, O 44%"}, {"frequency_cm-1": 229, "symmetry": "B3u (∥ a)", "relative_intensity": 4, "raman_active": false, "kinetic_energy": "Mn 70%, Te 20%"}, {"frequency_cm-1": 233, "symmetry": "B1u (∥ c)", "relative_intensity": 6, "raman_active": false, "kinetic_energy": "Mn 59%, O 28%"}, {"frequency_cm-1": 249, "symmetry": "B1u (∥ c)", "relative_intensity": 3, "raman_active": false, "kinetic_energy": "O 80%", "motion": "bends Te₂O₅ groups"}, {"frequency_cm-1": 250, "symmetry": "Ag", "relative_intensity": null, "raman_active": true, "kinetic_energy": "O 71%, Te 29%", "motion": "bends Te₂O₅ groups"}, {"frequency_cm-1": 252, "symmetry": "B1g", "relative_intensity": null, "raman_active": true, "kinetic_energy": "Mn 62%, O 31%"}, {"frequency_cm-1": 253, "symmetry": "B1g", "relative_intensity": null, "raman_active": true, "kinetic_energy": "O 64%, Mn 27%"}, {"frequency_cm-1": 260, "symmetry": "Au", "relative_intensity": null, "raman_active": false, "kinetic_energy": "O 63%, Te 28%", "motion": "bends Te₂O₅ groups"}, {"frequency_cm-1": 267, "symmetry": "B3u (∥ a)", "relative_intensity": 0, "raman_active": false, "kinetic_energy": "O 80%, Mn 17%", "motion": "bends Te₂O₅ groups"}, {"frequency_cm-1": 274, "symmetry": "B2g", "relative_intensity": null, "raman_active": true, "kinetic_energy": "O 57%, Te 35%", "motion": "bends Te₂O₅ groups"}, {"frequency_cm-1": 280, "symmetry": "B3g", "relative_intensity": null, "raman_active": true, "kinetic_energy": "O 61%, Mn 37%", "motion": "bends Te₂O₅ groups"}, {"frequency_cm-1": 288, "symmetry": "B2u (∥ b)", "relative_intensity": 2, "raman_active": false, "kinetic_energy": "O 70%, Te 30%", "motion": "bends Te₂O₅ groups"}, {"frequency_cm-1": 307, "symmetry": "Ag", "relative_intensity": null, "raman_active": true, "kinetic_energy": "O 98%", "motion": "bends Te₂O₅ groups"}, {"frequency_cm-1": 311, "symmetry": "B3u (∥ a)", "relative_intensity": 53, "raman_active": false, "kinetic_energy": "O 84%", "motion": "bends Te₂O₅ groups"}, {"frequency_cm-1": 315, "symmetry": "B1g", "relative_intensity": null, "raman_active": true, "kinetic_energy": "O 90%", "motion": "bends Te₂O₅ groups"}, {"frequency_cm-1": 319, "symmetry": "B3g", "relative_intensity": null, "raman_active": true, "kinetic_energy": "O 78%", "motion": "bends Te₂O₅ groups"}, {"frequency_cm-1": 322, "symmetry": "Au", "relative_intensity": null, "raman_active": false, "kinetic_energy": "O 88%", "motion": "bends Te₂O₅ groups"}, {"frequency_cm-1": 331, "symmetry": "B1u (∥ c)", "relative_intensity": 1, "raman_active": false, "kinetic_energy": "O 86%", "motion": "bends Te₂O₅ groups"}, {"frequency_cm-1": 359, "symmetry": "B2g", "relative_intensity": null, "raman_active": true, "kinetic_energy": "O 93%", "motion": "bends Te₂O₅ groups"}, {"frequency_cm-1": 368, "symmetry": "B2u (∥ b)", "relative_intensity": 7, "raman_active": false, "kinetic_energy": "O 92%", "motion": "bends Te₂O₅ groups"}, {"frequency_cm-1": 369, "symmetry": "B1u (∥ c)", "relative_intensity": 78, "raman_active": false, "kinetic_energy": "O 83%", "motion": "bends Te₂O₅ groups"}, {"frequency_cm-1": 378, "symmetry": "Ag", "relative_intensity": null, "raman_active": true, "kinetic_energy": "O 93%", "motion": "bends Te₂O₅ groups"}, {"frequency_cm-1": 382, "symmetry": "B2g", "relative_intensity": null, "raman_active": true, "kinetic_energy": "O 95%", "motion": "bends Te₂O₅ groups"}, {"frequency_cm-1": 386, "symmetry": "B3u (∥ a)", "relative_intensity": 5, "raman_active": false, "kinetic_energy": "O 89%", "motion": "bends Te₂O₅ groups"}, {"frequency_cm-1": 390, "symmetry": "B1g", "relative_intensity": null, "raman_active": true, "kinetic_energy": "O 89%", "motion": "bends Te₂O₅ groups"}, {"frequency_cm-1": 393, "symmetry": "B3g", "relative_intensity": null, "raman_active": true, "kinetic_energy": "O 92%", "motion": "bends Te₂O₅ groups"}, {"frequency_cm-1": 404, "symmetry": "Au", "relative_intensity": null, "raman_active": false, "kinetic_energy": "O 94%", "motion": "bends Te₂O₅ groups"}, {"frequency_cm-1": 406, "symmetry": "B2u (∥ b)", "relative_intensity": 1, "raman_active": false, "kinetic_energy": "O 97%", "motion": "bends Te₂O₅ groups"}, {"frequency_cm-1": 437, "symmetry": "Ag", "relative_intensity": null, "raman_active": true, "kinetic_energy": "O 90%", "motion": "stretches Te–O symmetrically"}, {"frequency_cm-1": 437, "symmetry": "B2u (∥ b)", "relative_intensity": 36, "raman_active": false, "kinetic_energy": "O 89%", "motion": "stretches Te–O symmetrically"}, {"frequency_cm-1": 443, "symmetry": "B2g", "relative_intensity": null, "raman_active": true, "kinetic_energy": "O 87%", "motion": "stretches Te–O symmetrically"}, {"frequency_cm-1": 469, "symmetry": "Au", "relative_intensity": null, "raman_active": false, "kinetic_energy": "O 89%", "motion": "stretches Te–O symmetrically"}, {"frequency_cm-1": 504, "symmetry": "B3u (∥ a)", "relative_intensity": 54, "raman_active": false, "kinetic_energy": "O 96%", "motion": "stretches Te–O antisymmetrically"}, {"frequency_cm-1": 510, "symmetry": "B3g", "relative_intensity": null, "raman_active": true, "kinetic_energy": "O 96%", "motion": "stretches Te–O antisymmetrically"}, {"frequency_cm-1": 562, "symmetry": "B1u (∥ c)", "relative_intensity": 54, "raman_active": false, "kinetic_energy": "O 93%", "motion": "stretches Te–O antisymmetrically"}, {"frequency_cm-1": 567, "symmetry": "B1g", "relative_intensity": null, "raman_active": true, "kinetic_energy": "O 95%", "motion": "stretches Te–O antisymmetrically"}, {"frequency_cm-1": 663, "symmetry": "B1u (∥ c)", "relative_intensity": 29, "raman_active": false, "kinetic_energy": "O 90%", "motion": "stretches Te–O"}, {"frequency_cm-1": 670, "symmetry": "Ag", "relative_intensity": null, "raman_active": true, "kinetic_energy": "O 89%", "motion": "stretches Te–O"}, {"frequency_cm-1": 670, "symmetry": "B2u (∥ b)", "relative_intensity": 100, "raman_active": false, "kinetic_energy": "O 87%", "motion": "stretches Te–O antisymmetrically"}, {"frequency_cm-1": 672, "symmetry": "B1g", "relative_intensity": null, "raman_active": true, "kinetic_energy": "O 90%", "motion": "stretches Te–O"}, {"frequency_cm-1": 677, "symmetry": "Au", "relative_intensity": null, "raman_active": false, "kinetic_energy": "O 90%", "motion": "stretches Te–O"}, {"frequency_cm-1": 679, "symmetry": "B3u (∥ a)", "relative_intensity": 34, "raman_active": false, "kinetic_energy": "O 88%", "motion": "stretches Te–O antisymmetrically"}, {"frequency_cm-1": 691, "symmetry": "B3g", "relative_intensity": null, "raman_active": true, "kinetic_energy": "O 90%", "motion": "stretches Te–O antisymmetrically"}, {"frequency_cm-1": 722, "symmetry": "B1u (∥ c)", "relative_intensity": 11, "raman_active": false, "kinetic_energy": "O 91%", "motion": "stretches Te–O"}, {"frequency_cm-1": 737, "symmetry": "Au", "relative_intensity": null, "raman_active": false, "kinetic_energy": "O 91%", "motion": "stretches Te–O"}, {"frequency_cm-1": 749, "symmetry": "B3u (∥ a)", "relative_intensity": 19, "raman_active": false, "kinetic_energy": "O 93%", "motion": "stretches Te–O"}, {"frequency_cm-1": 750, "symmetry": "B1g", "relative_intensity": null, "raman_active": true, "kinetic_energy": "O 92%", "motion": "stretches Te–O"}, {"frequency_cm-1": 759, "symmetry": "B2u (∥ b)", "relative_intensity": 4, "raman_active": false, "kinetic_energy": "O 93%", "motion": "stretches Te–O symmetrically"}, {"frequency_cm-1": 765, "symmetry": "B3g", "relative_intensity": null, "raman_active": true, "kinetic_energy": "O 94%", "motion": "stretches Te–O symmetrically"}, {"frequency_cm-1": 773, "symmetry": "Ag", "relative_intensity": null, "raman_active": true, "kinetic_energy": "O 92%", "motion": "stretches Te–O"}, {"frequency_cm-1": 777, "symmetry": "B2g", "relative_intensity": null, "raman_active": true, "kinetic_energy": "O 89%", "motion": "stretches Te–O"}, {"frequency_cm-1": 785, "symmetry": "B2g", "relative_intensity": null, "raman_active": true, "kinetic_energy": "O 92%", "motion": "stretches Te–O"}]}, "structure": {"cell": {"a": 7.362, "b": 10.95, "c": 6.164}, "sites": [["Mn", "4c", 0, 0.0572, 0.25], ["Te", "8d", 0.1316, 0.3445, 0.0163], ["O", "4c", 0, 0.4347, 0.25], ["O", "8d", 0.1554, 0.0656, 0.5488], ["O", "8d", 0.1935, 0.2101, 0.1876]], "relaxed_in": "r²SCAN+U (U = 1.7 eV on Mn)", "starting_structure": "a measured one from the Crystallography Open Database"}, "ground_state": {"method": "r²SCAN+U", "program": "dft", "energy_above_hull_meV_per_atom": 13, "magnetic_order": "antiferromagnetic"}, "notes_on_the_results": {"notes": ["The field's k-mesh was a little too coarse. So HSE06's response is corrected by half of the change that PBEsol+U shows from that mesh to a converged one, since HSE06's electronic permittivity changed by about that share in our tests. Uncorrected, the mean electronic permittivity is 4.09. In our tests HSE06's electronic permittivity was 5% below the measured one in MnO, and 7 to 25% below PBEsol+U's in four oxides.", "The Born charges, as means over directions and each element's atoms, are 2.62 for Mn, 3.81 for Te and −2.05 for O. A line's dipole needn't follow from the mean Born charges, since their principal values run from 2.35 to 5.60 for Te and from −4.47 to −0.91 for O.", "The remaining notes are on the crystal's structure and ground state.", "Another structure of this formula, a measured one (COD 9009835) in space group P4_2/nbc, lies 10 meV per atom below the crystal."]}, "run_times": {"this_property": ["r²SCAN+U finite-difference Γ-point phonons with their ground state (32 atoms, 36 k-points, spin-polarised): 25 min on 16 vCPUs (AMD EPYC).", "r²SCAN+U single point with Berry-phase polarisation, 15 runs (32 atoms, 60 k-points, spin-polarised): 1.7 to 7.5 min each on 16 vCPUs, summing to 57 min.", "r²SCAN+U single point with Berry-phase polarisation, 10 runs (32 atoms, 60 k-points, spin-polarised): 27 to 28 s each on one H100 GPU, summing to 4.7 min.", "HSE06 single point (32 atoms, 12 k-points, spin-polarised): 2.2 min on 16 vCPUs (AMD EPYC).", "HSE06 DFPT permittivity and Born charges with their ground state (32 atoms, 12 k-points, spin-polarised): 29 min on 32 vCPUs (AMD EPYC).", "PBEsol+U single point, 2 runs (32 atoms, spin-polarised): 21 s (24 k-points) and 95 s (90 k-points) on 4 vCPUs.", "PBEsol+U single point with band energies, 2 runs (32 atoms, 90 k-points, spin-polarised): 36 s (bands at 10 k-points) and 43 s (bands at 77 k-points) on 16 vCPUs.", "PBEsol+U single point with band energies (32 atoms, 90 k-points, bands at 21 k-points, spin-polarised): 1.8 min on 4 vCPUs (Intel Xeon 6975P-C).", "PBEsol+U DFPT permittivity and Born charges with their ground state (32 atoms, 12 k-points, spin-polarised): 11 min on 4 vCPUs (AMD EPYC 9R45).", "PBEsol+U DFPT permittivity and Born charges with their ground state (32 atoms, 36 k-points, 144-point k-mesh for the field's response in a reduced basis, spin-polarised): 21 min on 16 vCPUs (Intel Xeon).", "Together these used 45 vCPU-hours and 4.7 min of an H100."]}}